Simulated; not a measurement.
{"formula": "Rb3LaV2O8", "space_group": "P2_1/m", "property": "spin–orbit splittings at the band edges", "method": {"name": "r²SCAN with spin–orbit coupling", "program": "dft", "known_error": "In our tests on 11 semiconductors with no atom heavier than tellurium, r²SCAN's split-off energies were typically 5% under the measured ones (in Carrier and Wei, arXiv:cond-mat/0403409), while its gaps are usually too narrow, and its spin splittings have had only one test against measurement (Sakano et al., arXiv:1205.3005)."}, "notes": ["The bands, and so the gap, were made self-consistent with spin–orbit coupling, with no atom moved.", "The crystal has an inversion, which with time reversal keeps every level twofold, so no band's spins are split.", "Coordinates of k are in the reciprocal axes of the conventional cell.", "The remaining notes are on the crystal's structure and ground state.", "In a chromate or an alkali metal's vanadate, the gap in r²SCAN can be too wide, as four were by 15 to 23% in our tests."], "caution": "The crystal's structure or ground state is in some doubt; see the notes after the results.", "values": {"r²SCAN_gap_without_the_coupling_eV": 4.14, "r²SCAN_gap_with_the_coupling_eV": 4.14, "valence_top_at": "near k = (0, 0.42, 0.5)", "conduction_bottom_at": "zone-boundary point k = (0, 0, 0.5)", "valence_spin_splitting_meV": 0, "valence_spin_splitting_coefficient_α_eV_Å": 0, "conduction_spin_splitting_meV": 0, "conduction_spin_splitting_coefficient_α_eV_Å": 0}, "structure": {"cell": {"a": 7.862, "b": 6.036, "c": 10.146, "beta": 90.55}, "sites": [["Rb", "2e", 0.0054, 0.25, 0.1903], ["Rb", "2e", 0.3047, 0.25, 0.9191], ["Rb", "2e", 0.8647, 0.25, 0.5874], ["La", "2e", 0.508, 0.25, 0.2913], ["V", "2e", 0.3106, 0.25, 0.5751], ["V", "2e", 0.7317, 0.25, 0.9106], ["O", "2e", 0.2185, 0.25, 0.4219], ["O", "2e", 0.5215, 0.25, 0.5437], ["O", "2e", 0.67, 0.25, 0.0727], ["O", "2e", 0.9448, 0.25, 0.9022], ["O", "4f", 0.2568, 0.0156, 0.6619], ["O", "4f", 0.3449, 0.5161, 0.1678]], "relaxed_in": "r²SCAN", "starting_structure": "a guess, made by putting other elements into another crystal's structure, and relaxing or resizing it with learned potentials"}, "ground_state": {"method": "r²SCAN", "program": "dft", "energy_above_hull_meV_per_atom": 0, "magnetic_order": "none"}, "notes_on_the_results": {"notes": ["Without the coupling, neither edge is a threefold level that lies clear of the other bands, so no split-off energy is given.", "The remaining notes are on the crystal's structure and ground state.", "Learned potentials relaxed some other structures of this formula and put them higher, and DFT didn't calculate them, so one may still be lower."]}, "run_times": {"this_property": ["r²SCAN+SOC single point with band energies (28 atoms, 24 k-points, with a search for the band edges over many further k-points): 47 s on 16 vCPUs (Intel Xeon)."]}}